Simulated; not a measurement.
{"formula": "K2VCl6", "space_group": "Pnnm", "property": "refractive index and optical absorption", "method": {"name": "r²SCAN+U+rVV10 by independent particles, moved to HSE06's gap, without excitons, local fields, phonons or spin–orbit coupling", "program": "dft", "known_error": "We have no test on magnets, and in our tests on 54 other crystals with direct gaps over 1.2 eV, it missed the refractive index measured below the gap by 3% on average."}, "notes": ["HSE06 can hold up moments and open a false gap in a compound that is really a metal, as many with one d electron or a mixed valence are.", "The onsets share the error of HSE06's gap. In our tests on 44 magnetic insulators of 3d metals, HSE06 missed the measured gap, mostly an edge of absorption, by 0.7 eV on average, and was usually too wide.", "The remaining notes are on the crystal's structure and ground state.", "The crystal's structure is within 0.1 Å of space group P4/mnc.", "In our tests on five chlorides and bromides, the gap in r²SCAN with a U was up to 1.5 eV too narrow.", "r²SCAN+U+rVV10 can choose the wrong magnetic order, or give one to a crystal that really has none.", "A U can give moments to a compound with one d electron that really has none, as it does the metal SrVO₃, and VO₂, whose ions really pair.", "With a U, an order of the d orbitals can distort a crystal far more than it really does."], "caution": "Some of these results are doubtful; see the notes after them.", "structure": {"cell": {"a": 6.657, "b": 6.703, "c": 10.026}, "sites": [["K", "4e", 0, 0, 0.2496], ["V", "2c", 0, 0.5, 0], ["Cl", "4f", 0, 0.5, 0.2336], ["Cl", "4g", 0.2099, 0.2271, 0], ["Cl", "4g", 0.2727, 0.7108, 0]], "relaxed_in": "r²SCAN+U+rVV10 (U = 1 eV on V)", "starting_structure": "a guess, made by putting other elements into another crystal's structure, and relaxing or resizing it with learned potentials"}, "values": {"refractive_index_at_long_wavelengths": 1.92, "electronic_permittivity": 3.68, "refractive_index_at_589_nm": 2.04, "refractive_index_at_589_nm_by_polarisation": {"along a": 2.09, "along b": 2.05, "along c": 1.97}, "birefringence_at_long_wavelengths": 0.083, "birefringence_at_589_nm": 0.123, "abbe_number": null, "onset_of_direct_absorption_at_1_per_μm_eV": 2.71, "onset_above_band_gap_eV": 0.38, "onset_of_direct_absorption_at_10_per_μm_eV": 3.11, "direct_absorption_at_589_nm_per_μm": 0, "efficiency_of_an_ideal_solar_cell_0.5_μm_thick_by_direct_absorption_percent": 7.0}, "ground_state": {"method": "r²SCAN+U+rVV10", "program": "dft", "energy_above_hull_meV_per_atom": 0, "magnetic_order": "ferromagnetic", "kind_of_order_is_decided_in_this_method": false}, "notes_on_the_results": {"notes": ["Every transition is moved up by 1.39 eV, which makes the least direct gap 2.33 eV, as in HSE06. That is also its band gap.", "The transition across r²SCAN+U+rVV10's least direct gap, at Γ, is forbidden or nearly so: its Kane energy 2|p|²/m is under 0.01 eV. The first transition at that point whose mean Kane energy is 1 eV or more lies 0.79 eV higher.", "Direct absorption that is under 1 per μm, but can still matter in a thick piece, begins at the least direct gap of 2.33 eV.", "The polarisations' onsets lie close together: their spread, from where one reaches 1 per μm to where all do, is 0.03 eV.", "Up to 9 eV, the mean ε₂, smoothed by 0.1 eV, has 6 peaks, of which the lowest in energy and the most prominent are 0.62 at 2.8 eV, 2.8 at 4.1 eV, 3.8 at 5.9 eV and 2.6 at 7.6 eV.", "The mean index rises by 0.1527 from 656 to 486 nm, for an Abbe number of 6.8, which doesn't count, since the crystal absorbs at or near those wavelengths.", "Sunlight (AM1.5G) offers 8.5 mA/cm² above the band gap of 2.33 eV, of which a film 500 nm thick on a mirror, with no reflection at its front, absorbs 3.8. With only the radiative loss of a perfect absorber with that gap, a film's efficiency would be 7.0%. That is as uncertain as the absorption near the edge.", "The shift exceeds the gap that it corrects, so the strength of the absorption near the edge is uncertain. Where that absorption is strong, the index is uncertain too, even at long wavelengths. In a magnet one shift for all transitions is crude, and those within an ion's own shell, which colour many such crystals, are missing.", "The remaining notes are on the crystal's structure and ground state.", "The crystal's relaxation began in space group P4/mnc with 18 atoms in the primitive cell, and didn't keep that symmetry.", "The magnetic order is undecided, since the lowest states are too close to rank with confidence.", "The gap depends on the order: in r²SCAN+U+rVV10 and on the same k-points, another state, with opposed spins and no net moment, has a gap that is 0.27 eV wider."]}, "run_times": {"this_property": ["HSE06 single point with band energies (18 atoms, 18 k-points, bands at 7 k-points, spin-polarised): 1.9 min on 16 vCPUs (Intel Xeon).", "r²SCAN+U+rVV10 single point with independent-particle optics (18 atoms, 96 k-points, 48-point k-mesh for the optics, 166 bands, k·p interpolation between the k-points, spin-polarised): 34 s on 16 vCPUs (AMD EPYC).", "r²SCAN+U+rVV10 single point with independent-particle optics (18 atoms, 96 k-points, 1 k-point for the optics, 37 empty bands, spin-polarised): 30 s on 16 vCPUs (AMD EPYC).", "Together these used 47 vCPU-minutes."]}}